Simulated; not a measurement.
{"step": "SiH2I2* → SiHI2* + H*", "covered_by": "CH2CHCH2*, 6 in the cell, or 3.8 a nm²", "face": "PtSi(011)", "about": "Part of a network of reactions for the thermal atomic layer deposition of PtSi on itself. The slab was cut from the crystal at rev-vdW-DF2's lattice (a = 5.657, b = 3.626, c = 5.967 Å), and is 8.2 Å thick, with its lowest 50% of atoms held and Si outermost. In rev-vdW-DF2 it had the lowest surface energy of 37 endings of 9 low-index faces that aren't polar, each in its smallest cell, at chemical potentials midway between those of the film's equilibria with its two neighbouring solids. In rev-vdW-DF2's tests of this slab with Cl, CO and an adatom, a finer k-mesh than the energies' moved an energy of adsorption by up to 0.02 eV (1.4%), and more held layers by 0.11 eV (9.7%), where the percentages are of those energies' mean size.", "method": "Plane-wave PAW DFT in our DFT code. rev-vdW-DF2 made the structures and vibrations, from starts that learned potentials proposed, and r²SCAN+rVV10, optB88-vdW and RPBE are single points on those structures. optB88-vdW is close kin to rev-vdW-DF2, so their agreement shows little. RPBE has no dispersion, so it binds large fragments too weakly, to the slab and to each other. A star marks what is adsorbed. Energies are electronic, with no zero-point energy unless they say so. PET-MAD ran with D3 dispersion. The slab is Pt48Si48, with its lowest 48 atoms held, in a cell of 1.58 nm² by 27.5 Å, with a dipole correction. Its k-mesh is 2×2 shifted for structures and 2×2 shifted for energies, which are extrapolated from a Gaussian smearing of 0.2 eV. Each energy had a search for lower electronic states. rev-vdW-DF2's also tested for a magnet, and the other methods have spin only where it found one. In a bond or a structure the slab's atoms are marked (s) and the layer's (l), and z is from the slab's highest atom under the layer alone. Atoms count as bonded within 1.22 times the sum of their covalent radii plus 0.1 Å, and hollows of different stacking aren't told apart. Wavenumbers are with the slab held still, so by the reduced mass the stretch of a bond to one of its atoms is too low, by up to about half where that atom is much the lighter. The layer is held still too, so the stretch of a heavy atom's bond to one of its light atoms can be several times too low. The layer's copies are spectators, and whatever the equation names is added to them. Every structure has that same count, which stay whole on the slab but are arranged anew, and its energy is taken against the layer alone, as its own search arranged it, which needn't be the lowest way. What is added can squeeze the spectators into the rest of a small cell, which can cost more than on a wide face at this coverage. Only a metal atom that is added, bare or in a complex, may bond to spectators, and not if one of its ligands is their like. Any other bond to one counts as another species, and so as another step. Whether such a layer would form, or last at a process's temperature, isn't tested here. Each reactant and product is at its lowest found, in a cell of its own with the whole layer. But SiH2I2* was sought by landing the free molecule, so a lower form may lie behind a barrier. A path may pass through such a form, and the values still count from the given one.", "the_layer_alone_in_rev-vdW-DF2": {"copies_by_their_bonds": {"C to 1 Si": 4, "C to 1 Pt; C to 1 Si (×2)": 2}}, "search": "The learned potential PET-MAD began 18 scans and 40 guesses with the bonds half made, tried tops in 96 further arrangements of the spectators, and refined the lowest. DFT tried 3 of its lowest paths, and a lower one may exist. Moves between sites, of the spectators too, are taken to be faster than the step.", "known_errors": ["Against 15 barriers of small molecules on Ru, Rh, Ir and NiAl, derived from measurements (three are those of functionals that match molecular beams, one of them RPBE), the mean absolute error was 0.41 eV (46% of the mean size) in rev-vdW-DF2, 0.50 (55%) in r²SCAN+rVV10, 0.35 (39%) in optB88-vdW and 0.16 (18%) in RPBE. On average rev-vdW-DF2 put the 7 from the gas 0.56 eV (77%) too low, the 5 splittings on the surface 0.29 eV (31%) too low and the 3 recombinations 0.28 eV (22%) too high. In rev-vdW-DF2, 29 differences between them of over 0.2 eV (0.87 on average) were 58% off, and 86% had the right sign. So rev-vdW-DF2 missed our pass mark (0.2 eV and 25%, with differences under 50% off and 85% right in sign). RPBE met it. Trends between faces are barely tested. No measured case had a halogen, a precursor or a large ligand, or was on Mo or a silicide.", "That check is of clean faces. Among spectators only two values were checked, water's binding among O on Ru and CO's barrier to burning among O on Rh (with 0.44 of a layer, against the measured 0.5), and the mean absolute error was 0.18 eV (20% of the mean size) in rev-vdW-DF2, 0.33 (37%) in r²SCAN+rVV10, 0.18 (21%) in optB88-vdW and 0.27 (30%) in RPBE. These are too few for a pass.", "A lower arrangement may exist. A fragment that is no step's reactant has seldom had such a start.", "Of 161 random states and tops on covered faces, a search twice as long from another seed found one lower by over 0.1 eV for 29 (18%), by 1.12 eV at most, and only a higher one for 25. It found one for 1 of the 2 that had none.", "In 14 random cases with no spin in the narrower cells, VASP's r²SCAN+rVV10 gave the saddles' heights over their two ends within 0.008 eV of this program's on average (1.0% of their mean size), and 0.04 eV at worst."], "outcome": "The top is a saddle that was converged on DFT's forces, with a negative curvature along its mode. DFT relaxations from its two sides gave the structures before and after it. Those could stop at 0.05 eV/Å, so either may be a shelf and no true minimum.", "top_above_the_reactants_eV": {"covered": {"r²SCAN+rVV10": 1.13, "optB88-vdW": 0.98, "RPBE": 1.22}, "clean": {"rev-vdW-DF2": 0.34, "r²SCAN+rVV10": 0.34, "optB88-vdW": 0.46, "RPBE": 0.47}}, "top_above_the_free_molecule_eV": {"covered": {"r²SCAN+rVV10": 0.55, "optB88-vdW": 0.29, "RPBE": 1.74, "signs": "agree"}, "clean": {"rev-vdW-DF2": -0.24, "r²SCAN+rVV10": -0.3, "optB88-vdW": -0.21, "RPBE": 0.76}}, "top_above_the_products_eV": {"covered": {"r²SCAN+rVV10": 1.73, "optB88-vdW": 1.78, "RPBE": 1.97}, "clean": {"rev-vdW-DF2": 1.71, "r²SCAN+rVV10": 1.97, "optB88-vdW": 1.78, "RPBE": 1.98}}, "reaction_energy_eV": {"covered": {"rev-vdW-DF2": -0.57, "r²SCAN+rVV10": -0.6, "optB88-vdW": -0.8, "signs": "agree"}, "clean": {"rev-vdW-DF2": -1.37, "r²SCAN+rVV10": -1.63, "optB88-vdW": -1.33, "RPBE": -1.51}}, "rise_of_the_top_from_the_clean_face_eV": {"r²SCAN+rVV10": 0.86, "optB88-vdW": 0.5, "RPBE": 0.98, "signs": "agree"}, "rates": {"about": "By transition-state theory, at kT/h over the highest in free energy of the top and the two sides, with no tunnelling, diffusion or count of equivalent paths. Where two fragments meet, a constant is per site, and is to be multiplied by both coverages. The adsorbate's atoms vibrate harmonically on a rigid slab, with imaginary modes and those under 50 cm⁻¹ raised to that, which understates the entropy of what is loosely bound. They leave out the layer's own vibrations and the entropy of its arrangements.", "°C": [200, 300, 400], "forward": {"rev-vdW-DF2_zero_point_change_to_the_top_eV": -0.13, "rev-vdW-DF2_prefactor_over_the_top_at_300_°C_per_s": "2.0e+12", "log10_rate_constant_per_s": {"rev-vdW-DF2": [2.6, 4.3, 5.5], "r²SCAN+rVV10": [1.5, 3.5, 4.8], "optB88-vdW": [3.1, 4.8, 5.9], "RPBE": [0.6, 2.7, 4.2], "range_without_RPBE": [1.3, 1.1]}}, "backward": {"rev-vdW-DF2_zero_point_change_to_the_top_eV": -0.11, "rev-vdW-DF2_prefactor_over_the_top_at_300_°C_per_s": "7.4e+12", "log10_rate_constant_per_s": {"rev-vdW-DF2": [-3.1, -0.2, 1.8], "r²SCAN+rVV10": [-4.5, -1.4, 0.8], "optB88-vdW": [-5.0, -1.8, 0.4], "RPBE": [-7.0, -3.5, -1.0], "range_without_RPBE": [1.9, 1.4]}}, "from_the_gas": {"about": "Of an ideal gas that is trapped at every collision, and then either leaves or takes this step, on 15 sites a nm². It assumes a free way to where the path begins, which may be a ready hole in the layer, so the real chance may be orders of magnitude lower.", "collisions_per_site_and_s_at_10_Pa": [4800.0, 4400.0, 4000.0], "log10_chance_per_collision_if_the_way_in_is_free": {"rev-vdW-DF2": [-9.2, -8.2, -7.5], "r²SCAN+rVV10": [-9.7, -8.6, -7.8], "optB88-vdW": [-6.8, -6.3, -5.8], "RPBE": [-22.3, -19.1, -16.7], "range": [15.5, 12.8, 10.9], "range_without_RPBE": [2.9, 2.3, 2.0]}}}, "in_rev-vdW-DF2": {"apart": {"SiH2I2*": "it lies clear of the slab", "H*": "H to 1 Si", "SiHI2*": "Si to 1 Si"}, "along_the_path": {"before": {"parting_Si2–H3_Å": 1.49, "bonded": "it lies clear of the slab"}, "top": {"eV_against_the_top_on_the_structures_mesh": 0.0, "parting_Si2–H3_Å": 1.72, "bonded": "Si to 1 Si; H to 1 Pt"}, "after": {"eV_against_the_top_on_the_structures_mesh": -0.77, "parting_Si2–H3_Å": 3.13, "bonded": "Si to 1 Si; H to 1 Pt"}}, "at_the_top": {"bonds_to_the_slab_Å": {"Si2–Si(s)": [2.52], "H3–Pt(s)": [1.97]}, "own_bonds_Å": {"I1–Si2": 2.6, "Si2–H3": 1.72, "Si2–H4": 1.5, "Si2–I5": 2.49}, "bader_charge_e": -0.21, "bader_charges_e": {"I1": -0.45, "Si2": 1.61, "H3": -0.29, "H4": -0.61, "I5": -0.47}, "work_function_eV": {"the_layer_alone": 4.15, "with_it": 4.81}, "wavenumbers_cm-1": "419i 30 41 46 61 79 111 187 254 326 591 644 750 904 2069", "to_the_nearest_spectators_Å": ["H4–H(l) 2.25", "Si2–H(l) 2.49", "I5–H(l) 2.79"], "structure_Å": "I1 0.00 0.00 4.03; Si2 -0.21 -1.92 2.29; H3 0.03 -0.84 0.97; H4 0.67 -2.83 3.10; I5 -2.56 -2.63 2.68; Si(s) 0.24 -3.03 0.07; Pt(s) 0.47 -0.60 -0.94; H(l) 2.76 -3.50 3.61; H(l) 2.23 -1.42 2.12; H(l) -5.34 -2.79 2.48"}}, "notes": ["SiH2I2* is bound differently on the clean face (I to 1 Si), so the two faces' values are of unlike states.", "The two faces' tops are bound in unlike ways, so their difference includes a change of path.", "In RPBE the reactant lies above the free molecule at this structure, so barriers and rates from that state mean little there."], "run_times": ["a search for a fragment's layers with the learned potential PET-MAD (208 atoms): 12,442 s on 16 vCPUs (AMD EPYC).", "anneals by molecular dynamics, and relaxations with a learned potential, and not DFT (144 atoms): 141 s on one shared H100.", "relaxations with a learned potential, and not DFT (144 atoms): 2 s on one shared H100.", "rev-vdW-DF2 relaxation of a slab in our DFT code, 5 runs (144 atoms): 504 to 798 s each on 16 vCPUs (AMD EPYC, Intel Xeon).", "rev-vdW-DF2 single point on a slab in our DFT code, with a search for lower electronic states, 3 runs (144 to 149 atoms): 88 to 626 s each on 16 vCPUs (AMD EPYC, Intel Xeon).", "a search for a fragment's poses with the learned potential PET-MAD (101 atoms): 768 s on 16 vCPUs (AMD EPYC).", "a search for a step's saddles with the learned potential PET-MAD, 2 runs (101 to 149 atoms): 1,812 to 3,334 s each on 16 vCPUs (AMD EPYC, Intel Xeon).", "a search for a fragment's poses among spectators with the learned potential PET-MAD (149 atoms): 1,776 s on 16 vCPUs (AMD EPYC).", "rev-vdW-DF2 search for a saddle and its ends in our DFT code, with the learned potential PET-MAD choosing the steps (149 atoms): 1,407 s on 16 vCPUs (AMD EPYC).", "r²SCAN+rVV10 single point on a slab in our DFT code, with a search for lower electronic states, 2 runs (144 to 149 atoms): 261 to 264 s each on 16 vCPUs (AMD EPYC, Intel Xeon).", "optB88-vdW single point on a slab in our DFT code, with a search for lower electronic states, 2 runs (144 to 149 atoms): 92 to 118 s each on 16 vCPUs (AMD EPYC, Intel Xeon).", "RPBE single point on a slab in our DFT code, with a search for lower electronic states, 2 runs (144 to 149 atoms): 64 to 146 s each on 16 vCPUs (AMD EPYC, Intel Xeon).", "rev-vdW-DF2 force constants of an adsorbate by finite differences in our DFT code (149 atoms): 871 s on 16 vCPUs (Intel Xeon)."]}